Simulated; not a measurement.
{"formula": "EuMg2FeH8", "space_group": "P-3m1", "property": "relaxed structure and formation energy", "method": {"name": "r²SCAN", "program": "dft", "known_error": "On compounds other than oxides and halides in our tests, it missed measured formation enthalpies by 0.06 eV per atom and volumes by 1.6% on average. Its competing phases and elements may have used any of our builds. Put on one zero, their energies agreed within 0.13 meV per atom in nine of ten, but about one magnetic run in fifty ended in another state."}, "notes": ["A learned potential took the relaxation's first steps, and DFT finished it. No distortion of lower symmetry was looked for, except any that an order of spins or orbitals brings, so the crystal may be unstable against one.", "The hull is built from a list of measured and predicted phases of these elements, in the same method. Most of those were relaxed by a learned potential and then loosely by DFT, which in a few left the potential's cell as it was.", "In our tests the cohesive energies of 22 transition metals missed by 0.4 eV per atom on average, and a compound carries its elements' errors in proportion.", "The formation energy leaves out zero-point energy, which matters with so much hydrogen.", "A label such as H1 counts that element's sites, in the structure's order.", "Our list of phases has no other structure of this formula, so none was compared.", "r²SCAN can make the volume of a compound of divalent Eu 5% too small.", "r²SCAN can choose the wrong magnetic order in a metal."], "caution": "Some of these results are doubtful; see the notes after them.", "values": {"formation_energy_eV_per_atom": -0.428, "energy_above_hull_meV_per_atom": 0, "cohesive_energy_eV_per_atom": 2.84, "band_gap_eV": 0.0, "states_at_fermi_level_per_eV_per_atom": 0.05, "unenhanced_sommerfeld_coefficient_mJ_per_K2_per_mol_of_atoms": 0.11, "density_g_per_cm3": 4.01, "volume_Å3_per_atom": 9.13, "magnetic_order": "ferromagnetic", "kind_of_order_is_decided_in_this_method": false, "net_moment_μB_per_formula_unit": 7.0, "dimensions_of_bonding": 3, "is_polar": false, "nearest_neighbours_Å": {"Fe–H": 1.56, "Mg–H": 1.91, "Eu–H": 2.58}, "neighbours": {"Eu": "12 H (6 at 2.58 and 6 at 2.61 Å) [distorted EuH₁₂ icosahedron]", "Mg": "10 H (1 at 1.91, 3 at 2.19 and 6 at 2.23 Å)", "Fe": "6 H at 1.56 Å [FeH₆ octahedron]", "H1": "1 Mg at 1.91 Å and 3 Eu at 2.61 Å", "H2": "1 Fe at 1.56 Å, 3 Mg (1 at 2.19 and 2 at 2.23 Å) and 1 Eu at 2.58 Å"}, "shortest_distances_of_other_pairs_Å": {"Mg–Fe": 2.69, "Mg–Mg": 3.02, "Eu–Fe": 3.2, "Eu–Mg": 3.52}, "lowest_mixture_of_other_formulas": [{"formula": "Eu4Mg4Fe3H22", "space_group": "P-43m", "share_of_atoms": 0.55, "formation_energy_eV_per_atom": -0.476, "structure_is_by_analogy": true}, {"formula": "Mg2FeH6", "space_group": "Fm-3m", "share_of_atoms": 0.3, "formation_energy_eV_per_atom": -0.32, "structure_is_from": "the Materials Project"}, {"formula": "EuMg2H6", "space_group": "P4/mmm", "share_of_atoms": 0.15, "formation_energy_eV_per_atom": -0.418, "structure_is_from": "the Materials Project"}], "energy_above_that_mixture_meV_per_atom": -8}, "structure": {"cell": {"a": 4.445, "c": 6.401}, "sites": [["Eu", "1a", 0, 0, 0], ["Mg", "2d", "1/3", "2/3", 0.3756], ["Fe", "1b", 0, 0, 0.5], ["H", "2d", "1/3", "2/3", 0.0773], ["H", "6i", 0.1613, 0.8387, 0.6474]], "relaxed_in": "r²SCAN", "before_relaxation": {"source": "a calculated one, made by putting other elements into a structure from the Materials Project or the Crystallography Open Database and relaxing it with the learned potential PET-OMat", "space_group": "P-3m1", "cell": {"a": 4.452, "c": 6.435}, "sites": [["Eu", "1a", 0, 0, 0], ["Mg", "2d", "1/3", "2/3", 0.3734], ["Fe", "1b", 0, 0, 0.5], ["H", "2d", "1/3", "2/3", 0.0721], ["H", "6i", 0.1616, 0.8384, 0.6494]]}}, "notes_on_the_results": {"notes": ["The states at the Fermi level are averaged over about 0.1 eV. Its bands overlap so little that this average may be what gives it most of them, so they and the Sommerfeld coefficient are only rough.", "Through its 12 H, Eu shares faces with 6 Mg and 2 Fe, edges with 6 Eu, and corners with 6 Mg. Through its 10 H, Mg shares faces with 3 Eu, 3 Mg and 3 Fe, and corners with 3 Eu and 6 Mg. Through its 6 H, Fe shares faces with 2 Eu and 6 Mg.", "The formation energy is relative to distorted bcc Eu (antiferromagnetic in r²SCAN), hcp Mg, ferromagnetic bcc Fe and H₂ molecules.", "The relaxed crystal is itself among the listed phases, one built by analogy with a form of SrMg₂FeH₈.", "The magnetic order is undecided, since the lowest states are too close to rank with confidence.", "It has no gap, as the valence and conduction bands overlap, by at least 0.13 eV. r²SCAN puts europium's filled 4f states too high, which often closes a gap, and then makes its magnetic order unreliable. In that functional the crystal's electrons nearly fill whole bands, so the real one may well be a semiconductor."]}, "run_times": {"relaxation_and_ground_state": ["r²SCAN single point, 5 runs (12 atoms, spin-polarised): from 12 s (100 k-points) to 22 s (8×8×8 k-mesh, light settings) on 4 vCPUs (Intel Xeon), summing to 83 s.", "r²SCAN single point, 10 runs (spin-polarised): from 5 s (12 atoms, 968 k-points) to 53 s (48 atoms, 128 k-points, light settings) on 16 vCPUs, summing to 3.0 min.", "r²SCAN relaxation (12 atoms, 450 k-points, spin-polarised, 7 steps): 16 s on 16 vCPUs (Intel Xeon).", "r²SCAN single point with band energies, 4 runs (12 atoms, 968 k-points, spin-polarised): from 9 s (bands at 6 k-points) to 19 s (bands at 254 k-points) on 16 vCPUs (Intel Xeon), summing to 58 s.", "Together these used 73 vCPU-minutes."]}}